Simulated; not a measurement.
{"formula": "TaZnGa", "space_group": "Amm2", "property": "electric field gradients and quadrupole couplings", "method": {"name": "r²SCAN", "program": "dft", "known_error": "In our tests on 74 crystals, 83 quadrupole couplings of various elements lay typically 10% from the measured ones, and within 25% four times in five, though small ones can be far off."}, "notes": ["The gradients are for atoms at rest. Vzz is the tensor's principal value of largest size. A coupling is the size of eQVzz/h, for the isotope's tabulated quadrupole moment Q (Stone, IAEA, INDC(NDS)-0833, 2021). A site's number counts its element's sites in the structure's order.", "Spin–orbit coupling is left out, which can move the gradients at and beside Ta. In our tests it moved some heavy elements' by next to nothing, and Bi's in Bi₂Se₃ by over half."], "caution": "Some of these results are doubtful; see the notes after them.", "structure": {"cell": {"a": 8.299, "b": 5, "c": 8.57}, "sites": [["Ta", "4c", 0.1889, 0, 0], ["Ta", "4c", 0.3157, 0, 0.3302], ["Zn", "2a", 0, 0, 0.4933], ["Zn", "2b", 0.5, 0, 0.8316], ["Zn", "4d", 0, 0.2393, 0.2528], ["Ga", "4c", 0.2416, 0, 0.6684], ["Ga", "4e", 0.5, 0.2427, 0.0752]], "relaxed_in": "r²SCAN", "starting_structure": "a guess, made by putting other elements into another crystal's structure, and relaxing or resizing it with learned potentials"}, "values": {"sites": {"Ta1": {"Vzz_1e21_V_per_m2": -3.78, "asymmetry": 0.4, "isotope": "181Ta", "quadrupole_coupling_size_MHz": 290, "highest_NQR_line_MHz": 61.1}, "Ta2": {"Vzz_1e21_V_per_m2": -4.44, "asymmetry": 0.08, "isotope": "181Ta", "quadrupole_coupling_size_MHz": 340, "highest_NQR_line_MHz": 72.8}, "Zn1": {"Vzz_1e21_V_per_m2": -1.82, "asymmetry": 0.77, "isotope": "67Zn", "quadrupole_coupling_size_MHz": 5.36, "highest_NQR_line_MHz": 1.47}, "Zn2": {"Vzz_1e21_V_per_m2": 1.95, "asymmetry": 0.13, "isotope": "67Zn", "quadrupole_coupling_size_MHz": 5.76, "highest_NQR_line_MHz": 1.72}, "Zn3": {"Vzz_1e21_V_per_m2": -1.86, "asymmetry": 0.41, "isotope": "67Zn", "quadrupole_coupling_size_MHz": 5.48, "highest_NQR_line_MHz": 1.6}, "Ga1": {"Vzz_1e21_V_per_m2": 5.64, "asymmetry": 0.18, "Vzz_axis": "at 34° to its shortest bond (to Zn)", "isotope": "69Ga", "quadrupole_coupling_size_MHz": 23.3, "highest_NQR_line_MHz": 11.7}, "Ga2": {"Vzz_1e21_V_per_m2": 2.3, "asymmetry": 0.89, "Vzz_axis": "at 46° to its shortest bond (to Zn)", "isotope": "69Ga", "quadrupole_coupling_size_MHz": 9.5, "highest_NQR_line_MHz": 5.33}}}, "ground_state": {"method": "r²SCAN", "program": "dft", "energy_above_hull_meV_per_atom": 15, "magnetic_order": "none"}, "notes_on_the_results": {"notes": ["By Löwdin's projections, Ga1's p orbital along the axis of Vzz holds 0.92 electrons, and the two across it 1.00 each on average; Ga2's p orbital along the axis of Vzz holds 0.80 electrons, and the two across it 0.93 each on average. These counts move charge from anions to cations, so they compare only between sites with like neighbours, and to about 0.03 electron. In our tests an imbalance of under 0.2 electron followed the gradient poorly.", "At Ta1, Ta2, Zn1, Zn2 and Zn3, a coarser mesh of k-points may change the gradient by up to a quarter, or by 0.04 × 10²¹ V/m² where it is small.", "Where the asymmetry is near 1, Vzz's sign and axis say little.", "The remaining notes are on the crystal's structure and ground state.", "The crystal lies 15 meV per atom above another structure of this formula, one from our own calculations in space group P4_122."]}, "run_times": {"this_property": ["r²SCAN single point with electric field gradients (12 atoms, 1,024 k-points): 24 s on 16 vCPUs (AMD EPYC).", "r²SCAN single point with electric field gradients (12 atoms, 500 k-points): 53 s on 4 vCPUs (AMD EPYC).", "r²SCAN single point (12 atoms, 500 k-points): 73 s on 4 vCPUs (AMD EPYC).", "Together these used 15 vCPU-minutes."]}}